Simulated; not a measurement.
{"material": "amorphous SiO₂/largely crystalline HfO₂ with an oxide layer of 75% Sc and 25% V", "family": "dipole layers between amorphous silica and largely crystalline hafnia", "design": {"dopant": "V", "codopant": "Sc", "share": 75}, "added_cations_1e14_per_cm2": {"Sc": 5.44, "V": 1.81}, "method": "Learned potentials made this structure. NEP89 quenched the two films, and PET-MAD relaxed them, and then, with every mass set to 25 u, melted the middle of the stack at 5000 K, held it at 3200 K for 4.5 ps, cooled it to 1400 K in 9 ps and then to 100 K, and relaxed it. r²SCAN at 500 eV (PAW, Γ point, dipole correction) then relaxed it for up to 12 steps, towards 0.12 eV/Å. Atoms tagged 0 stayed where the potentials put them, and those tagged 2 moved as one body. The undoped stacks' and crystalline oxides' values were calculated beforehand in the DFT code, with the same PAW files. A threshold shift is the vacuum step of a blank, which is the same stack with a layer of HfO₂, less this stack's.", "check_against_measurements": "This method missed its check: for six elements, differences between mean shifts were 0.32 V off, where 0.25 was allowed and predicting no change gives 0.44. That supports a large change's direction, and not its size. The other quantities are unchecked. Measured with Sc alone, in other stacks: −0.05 V for a whole film of its oxide, with fixed charge taken out (Adachi et al., ECS Transactions 11(4), 157, 2007). No measured shift was compared for V.", "limits": "There is no silicon channel, gate metal or fixed charge, and the layer was put at the interface by hand. The potentials have no explicit long-range electrostatics. PET-MAD's energies favour large dipoles more than r²SCAN's do, so it probably exaggerates differences between layers. The slab's free faces can set its gap. The melt's height is fixed by an assumed volume for each oxide, which the added thickness mostly repeats.", "note": "This is one small glass. Its step scatters from glass to glass by 0.6 to 1.2 V, depending on the layer, so only the mean of many is a prediction. A state's shares are as the DFT code divides it among the atoms, and another division would give other shares.", "zero_of_the_shifts": "The blank only adds HfO₂ to HfO₂, which should shift nothing, yet its vacuum step lies 0.26 ± 0.05 V from that of the stack with no layer, for an unknown cause. So the zero of these shifts is unsure by about that much, and those from the blank were mostly more negative than the measured ones. This layer's mean shift is negative from the blank and positive from the stack with no layer, so the calculation doesn't show which way it moves a threshold.", "threshold_shift_of_all_cells_V": {"mean": -0.195, "standard_error": 0.083, "cells": 126, "mean_from_the_stack_with_no_layer": 0.074}, "r2SCAN": {"vacuum_step_hafnia_less_silica_eV": -0.586, "slab_gap_eV": 1.771, "highest_filled_state_shares": {"O": 0.95, "Si": 0.0, "Hf": 0.05, "Sc": 0.0, "V": 0.0}, "lowest_empty_state_shares": {"O": 0.25, "Si": 0.01, "Hf": 0.01, "Sc": 0.02, "V": 0.7}, "threshold_shift_V": -0.643, "largest_force_left_eV_per_angstrom": 0.104, "dopants": {"Sc": {"effective_coordination_number": 4.58, "oxygen_bond_angstrom": 2.047, "share_of_its_oxygens_on_Si": 0.12, "share_of_its_oxygens_on_Hf": 0.8}, "V": {"effective_coordination_number": 4.1, "oxygen_bond_angstrom": 1.748, "share_of_its_oxygens_on_Si": 0.22, "share_of_its_oxygens_on_Hf": 0.56}}, "Si_O_Si_bridges": 45, "oxygens_on_one_Si": 6, "O_O_bonds": 0}, "structure_from_the_learned_potentials": {"cell_angstrom": [10.5, 10.5, 29.0], "elements": "O Si O O Si Si O O O O O Si O Si O Si O O Si O O O O Si Si O Si O Si O Si O O O Si Si O O Si O O O Si O Si O Si Si Si O O O Si Si O O O Si O O O O O O O Si O O O O O O O O O Hf Hf O O O O O O O O Hf O O O O O O O Hf O O O O O O Hf Hf O O O O Hf O Hf Hf O O O Hf Hf O O O O Hf O O O Hf O Hf O O O Hf Hf Hf O Hf O Hf O Hf Hf Hf Hf O O Hf O O O Sc V V O O O O Sc Sc O O O Sc O Sc O O O Sc", "tags": "1000001100100110001011011011110010101011100100010011000011100010000010102122111222221221122212122111122111111221111212211121222222222211112211111111111111111111111111", "positions_angstrom": [[8.39, 9.423, 9.592], [5.124, 1.172, 6.178], [5.323, 3.706, 8.516], [8.865, 1.651, 5.88], [7.66, 2.62, 6.399], [10.136, 1.412, 6.851], [6.734, 2.025, 12.626], [3.456, 0.66, 10.214], [8.237, 4.099, 6.147], [4.528, 6.225, 8.522], [0.721, 7.103, 12.863], [8.641, 9.618, 8.007], [7.549, 8.554, 5.156], [3.16, 1.276, 11.672], [2.954, 2.87, 11.853], [0.167, 6.698, 8.542], [8.772, 8.165, 7.305], [3.753, 8.69, 8.983], [2.798, 9.956, 9.342], [9.89, 0.076, 7.729], [8.914, 3.31, 10.396], [4.529, 0.849, 12.412], [0.75, 8.021, 7.745], [0.529, 6.169, 11.575], [0.574, 10.476, 11.204], [2.434, 0.303, 8.041], [7.25, 8.824, 10.575], [7.943, 7.694, 11.547], [2.257, 3.968, 10.886], [3.391, 4.265, 9.85], [5.025, 7.752, 8.566], [9.002, 6.321, 5.337], [6.048, 1.714, 10.214], [10.246, 2.674, 7.879], [7.827, 1.834, 13.82], [6.013, 2.256, 8.712], [7.618, 2.767, 15.118], [3.163, 4.462, 7.118], [10.185, 2.593, 9.599], [1.962, 5.407, 11.527], [6.585, 9.985, 11.504], [3.552, 1.296, 5.797], [1.809, 5.321, 6.816], [1.722, 0.721, 12.223], [9.44, 5.14, 6.365], [1.423, 5.681, 8.369], [2.34, 0.419, 6.431], [8.841, 3.902, 11.949], [8.935, 7.883, 5.697], [7.305, 10.165, 7.283], [1.489, 9.527, 10.211], [9.08, 2.656, 13.003], [4.047, 4.688, 8.51], [1.264, 8.144, 6.196], [5.156, 1.198, 7.815], [0.493, 4.634, 6.096], [6.156, 8.024, 9.696], [5.98, 1.004, 11.661], [10.354, 1.101, 10.245], [9.471, 5.82, 7.843], [0.996, 1.225, 6.026], [10.416, 8.448, 5.293], [10.032, 4.986, 12.055], [2.024, 6.709, 5.95], [6.22, 2.295, 5.687], [6.49, 9.203, 6.235], [7.465, 2.416, 8.004], [5.609, 8.139, 7.09], [0.012, 6.841, 10.161], [2.268, 9.375, 5.909], [0.986, 3.384, 10.111], [5.518, 10.246, 5.5], [4.338, 5.018, 23.794], [7.061, 8.224, 16.196], [6.823, 10.267, 22.027], [8.298, 3.267, 23.413], [9.506, 6.746, 19.702], [5.539, 8.343, 20.054], [2.283, 1.512, 16.38], [1.573, 3.264, 22.028], [4.341, 8.516, 23.791], [6.82, 3.268, 22.031], [9.545, 3.276, 21.826], [4.341, 1.517, 23.791], [0.856, 10.276, 14.663], [5.708, 5.018, 22.321], [4.298, 10.269, 21.834], [5.591, 6.519, 18.123], [2.467, 6.7, 19.027], [1.573, 6.764, 22.03], [1.898, 1.512, 23.841], [9.593, 1.519, 23.78], [8.06, 3.01, 18.017], [0.46, 5.014, 22.313], [8.349, 1.592, 20.072], [7.152, 8.518, 23.842], [1.898, 5.012, 23.843], [0.421, 1.658, 20.139], [10.353, 8.558, 20.126], [10.398, 0.572, 17.988], [1.55, 1.866, 18.292], [0.463, 8.513, 22.311], [4.294, 6.769, 21.836], [10.141, 1.726, 15.717], [3.336, 1.154, 18.776], [10.116, 9.674, 12.17], [4.349, 6.785, 19.684], [2.502, 3.57, 19.005], [6.398, 8.589, 18.119], [0.463, 1.513, 22.31], [7.154, 1.516, 23.841], [5.193, 4.937, 20.12], [7.773, 5.275, 16.716], [3.754, 10.411, 16.947], [4.288, 2.897, 19.689], [1.898, 8.515, 23.841], [2.21, 5.673, 16.532], [6.822, 6.767, 22.031], [1.576, 10.265, 22.025], [8.93, 6.953, 16.411], [0.086, 3.445, 17.941], [1.635, 9.608, 17.053], [9.591, 5.019, 23.787], [9.368, 3.281, 19.7], [9.593, 8.516, 23.782], [8.299, 6.765, 23.414], [4.293, 3.272, 21.836], [9.546, 6.768, 21.826], [7.151, 5.017, 23.844], [3.044, 3.263, 23.42], [8.299, 10.266, 23.411], [5.71, 1.516, 22.32], [9.549, 10.268, 21.826], [3.045, 10.263, 23.417], [5.632, 1.55, 20.248], [6.689, 4.833, 18.355], [7.738, 0.258, 14.206], [1.996, 7.599, 17.166], [3.045, 6.763, 23.42], [5.711, 8.518, 22.319], [9.509, 10.435, 19.72], [7.822, 9.926, 18.824], [0.209, 5.051, 20.125], [9.049, 3.473, 16.287], [0.042, 6.739, 17.898], [8.155, 4.994, 19.752], [5.528, 3.182, 18.174], [1.383, 5.042, 18.344], [0.139, 10.404, 16.25], [7.582, 6.687, 12.932], [8.135, 7.355, 18.377], [0.761, 7.538, 15.455], [3.866, 8.456, 17.516], [4.634, 10.09, 15.217], [1.164, 5.577, 14.764], [6.354, 9.358, 14.716], [7.59, 4.937, 12.412], [9.489, 9.216, 16.142], [8.69, 7.205, 14.178], [10.375, 8.613, 13.857], [5.651, 10.484, 17.682], [1.359, 1.898, 14.561], [1.478, 3.724, 14.259], [6.184, 7.339, 13.479], [9.919, 5.176, 15.617], [6.819, 1.349, 18.697]]}, "structure_after_r2SCAN": {"cell_angstrom": [10.5, 10.5, 29.0], "elements": "O Si O O Si Si O O O O O Si O Si O Si O O Si O O O O Si Si O Si O Si O Si O O O Si Si O O Si O O O Si O Si O Si Si Si O O O Si Si O O O Si O O O O O O O Si O O O O O O O O O Hf Hf O O O O O O O O Hf O O O O O O O Hf O O O O O O Hf Hf O O O O Hf O Hf Hf O O O Hf Hf O O O O Hf O O O Hf O Hf O O O Hf Hf Hf O Hf O Hf O Hf Hf Hf Hf O O Hf O O O Sc V V O O O O Sc Sc O O O Sc O Sc O O O Sc", "tags": "1000001100100110001011011011110010101011100100010011000011100010000010102122111222221221122212122111122111111221111212211121222222222211112211111111111111111111111111", "positions_angstrom": [[8.385, 9.445, 9.589], [5.124, 1.172, 6.178], [5.323, 3.706, 8.516], [8.865, 1.651, 5.88], [7.66, 2.62, 6.399], [10.136, 1.412, 6.851], [6.737, 2.038, 12.58], [3.467, 0.655, 10.198], [8.237, 4.099, 6.147], [4.528, 6.225, 8.522], [0.727, 7.164, 12.818], [8.641, 9.618, 8.007], [7.549, 8.554, 5.156], [3.161, 1.28, 11.648], [2.952, 2.872, 11.838], [0.167, 6.698, 8.542], [8.772, 8.165, 7.305], [3.753, 8.69, 8.983], [2.8, 9.953, 9.337], [9.89, 0.076, 7.729], [8.921, 3.357, 10.359], [4.526, 0.858, 12.393], [0.75, 8.021, 7.745], [0.516, 6.21, 11.558], [0.564, 10.492, 11.159], [2.434, 0.303, 8.041], [7.252, 8.826, 10.562], [7.948, 7.681, 11.498], [2.254, 3.984, 10.886], [3.395, 4.281, 9.856], [5.025, 7.752, 8.566], [9.002, 6.321, 5.337], [6.05, 1.702, 10.198], [10.246, 2.674, 7.879], [7.837, 1.859, 13.767], [6.013, 2.256, 8.712], [7.584, 2.816, 15.031], [3.163, 4.462, 7.118], [10.188, 2.618, 9.588], [1.935, 5.423, 11.51], [6.572, 9.975, 11.496], [3.552, 1.296, 5.797], [1.809, 5.321, 6.816], [1.712, 0.735, 12.166], [9.44, 5.14, 6.365], [1.423, 5.681, 8.369], [2.34, 0.419, 6.431], [8.826, 3.944, 11.91], [8.935, 7.883, 5.697], [7.305, 10.165, 7.283], [1.482, 9.531, 10.184], [9.086, 2.684, 12.941], [4.047, 4.688, 8.51], [1.264, 8.144, 6.196], [5.156, 1.198, 7.815], [0.493, 4.634, 6.096], [6.158, 8.031, 9.682], [5.977, 1.0, 11.646], [10.355, 1.126, 10.212], [9.471, 5.82, 7.843], [0.996, 1.225, 6.026], [10.416, 8.448, 5.293], [9.987, 5.057, 12.038], [2.024, 6.709, 5.95], [6.22, 2.295, 5.687], [6.49, 9.203, 6.235], [7.465, 2.416, 8.004], [5.609, 8.139, 7.09], [0.003, 6.871, 10.143], [2.268, 9.375, 5.909], [0.989, 3.407, 10.096], [5.518, 10.246, 5.5], [4.266, 5.099, 23.648], [7.013, 8.271, 16.071], [6.75, 10.348, 21.881], [8.225, 3.348, 23.267], [9.462, 6.816, 19.571], [5.491, 8.422, 19.908], [2.238, 1.58, 16.248], [1.5, 3.345, 21.882], [4.268, 8.597, 23.645], [6.747, 3.349, 21.885], [9.472, 3.356, 21.68], [4.268, 1.598, 23.645], [0.808, 10.357, 14.535], [5.635, 5.099, 22.175], [4.225, 10.35, 21.688], [5.554, 6.602, 17.982], [2.429, 6.75, 18.895], [1.5, 6.844, 21.884], [1.826, 1.593, 23.695], [9.52, 1.6, 23.634], [8.003, 3.097, 17.894], [0.386, 5.095, 22.167], [8.299, 1.666, 19.93], [7.08, 8.599, 23.696], [1.825, 5.092, 23.697], [0.368, 1.727, 19.992], [10.304, 8.639, 19.981], [10.334, 0.635, 17.841], [1.504, 1.925, 18.17], [0.39, 8.594, 22.164], [4.221, 6.85, 21.689], [10.096, 1.807, 15.589], [3.292, 1.221, 18.632], [10.073, 9.699, 12.088], [4.31, 6.862, 19.541], [2.447, 3.629, 18.862], [6.361, 8.668, 17.995], [0.39, 1.594, 22.164], [7.08, 1.597, 23.695], [5.153, 5.012, 19.969], [7.735, 5.345, 16.578], [3.714, 10.479, 16.819], [4.241, 2.986, 19.541], [1.826, 8.596, 23.695], [2.196, 5.766, 16.402], [6.749, 6.848, 21.885], [1.502, 10.345, 21.879], [8.898, 7.023, 16.307], [0.04, 3.508, 17.8], [1.584, 9.687, 16.91], [9.518, 5.1, 23.641], [9.312, 3.359, 19.566], [9.52, 8.596, 23.636], [8.226, 6.846, 23.268], [4.22, 3.353, 21.69], [9.473, 6.849, 21.68], [7.078, 5.098, 23.698], [2.971, 3.344, 23.274], [8.226, 10.346, 23.265], [5.637, 1.597, 22.174], [9.476, 10.348, 21.68], [2.972, 10.344, 23.271], [5.569, 1.634, 20.094], [6.634, 4.908, 18.214], [7.755, 0.281, 14.131], [1.949, 7.673, 17.063], [2.972, 6.844, 23.274], [5.638, 8.598, 22.173], [9.455, 10.508, 19.586], [7.772, 9.997, 18.702], [0.16, 5.121, 19.979], [9.018, 3.558, 16.182], [0.007, 6.801, 17.784], [8.109, 5.076, 19.599], [5.463, 3.268, 18.015], [1.341, 5.104, 18.196], [0.09, 10.483, 16.124], [7.555, 6.685, 12.878], [8.096, 7.435, 18.248], [0.69, 7.61, 15.372], [3.809, 8.541, 17.419], [4.575, 10.099, 15.078], [1.146, 5.663, 14.652], [6.313, 9.4, 14.612], [7.544, 4.932, 12.358], [9.439, 9.295, 15.972], [8.666, 7.236, 14.086], [10.326, 8.679, 13.797], [5.628, 10.56, 17.507], [1.316, 1.98, 14.456], [1.413, 3.808, 14.127], [6.156, 7.333, 13.403], [9.905, 5.253, 15.523], [6.77, 1.421, 18.553]]}, "run_times": ["melt and quench of 2 cells with the learned potential PET-MAD, 64 runs (166 atoms): 2,687 to 6,491 s each on 4 vCPUs (AMD EPYC, Intel Xeon).", "r²SCAN relaxation, 128 runs (166 atoms): 112 to 1,077 s each on 16 vCPUs (AMD EPYC, Intel Xeon).", "HSE06 single point, 4 runs (166 atoms): 555 to 1,062 s each on 16 vCPUs (AMD EPYC, Intel Xeon)."]}